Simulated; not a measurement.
{"material": "Ta₂Co on β-Ga₂O₃(100)", "family": "contacts to zinc oxide and gallium oxide", "design": {"semiconductor": "beta-Ga2O3", "face": "(100)", "contact": "Ta2Co"}, "name": "Ta₂Co on β-Ga₂O₃(100)", "semiconductor": "beta-Ga2O3", "semiconductor_face": "(100)", "contact": "Ta2Co", "contact_structure": "relaxed from COD 1524529", "contact_space_group": "I4/mcm", "spin": "none, so any magnetic order is left out", "terminating_element": null, "segregated_element": null, "method": "Periodic cells of alternating semiconductor and contact, each with two interfaces and its own orientation of the contact, which takes the strain. The learned potential PET-MAD chose each cell's endings and arrangement. The DFT code then relaxed all but the semiconductor's middle in r²SCAN (PAW, 480 eV). A barrier joins r²SCAN's Fermi level to the bulk's HSE06 band edges through the electrostatic potential in that middle. It and the interface energy are means of the cell's two interfaces. The interface energy is against the bulk semiconductor and the strained contact, whose strain energy is the learned potential's, at the chemical potentials given, which are in the middle of any range that is left free, and against the pure element for any added atoms. That with no reservoir has each cell at the potentials that favour it least, of those that the two crystals allow. A relaxation has settled once its forces are under 0.12 eV/Å and the next step promises under 0.03 eV, or once they are under 0.35 eV/Å and two steps have gained under 0.03 eV.", "check_against_measurements": {"summary": "This method failed its comparison with measurements on such contacts. Against published electron barriers of 28 contacts on ZnO and β-Ga₂O₃, it was 0.57 eV off (root mean square), and 0.28 eV too low on average. The difference between two contacts was 0.75 eV off, which is worse than the 0.25 eV of predicting none, as it makes barriers vary with the metal far more than measured ones do. Compounds and interface energies are unchecked. That comparison came before the search was made to favour stoichiometric faces, and a rerun of most of its cases was still worse than predicting none. The calculated gaps of ZnO and β-Ga₂O₃ are only 2.50 and 4.19 eV, against a measured 3.35 (as quoted in Allen's thesis, University of Canterbury, 2008) and 4.88 (as quoted by Mock et al., Physical Review B 96, 245205, 2017), so hole barriers are probably too low. So these values are this method's, and aren't known to be a real contact's.", "properties": {}}, "notes": ["every interface is clean and at 0 K; the search lets the outer 3 to 4 Å of each crystal mix, which for a reactive metal can take up most or all of the contact, as that may be only 11 Å thick", "the search is short and can miss the lowest arrangement, and the barriers have no image lowering or band bending", "the k-mesh is shifted to leave out the zone's centre, so states at a band's very edge aren't sampled; a negative barrier means that the Fermi level lies in the band, and its size is rough", "in choosing the cells, any more or less O than a stoichiometric face has was priced at whichever end of the semiconductor's range of chemical potentials favours it least"], "caution": "Some of these results are doubtful; see the notes after them.", "electron_barrier_eV": 0.16, "hole_barrier_eV": 4.03, "hse06_band_gap_eV": 4.19, "interface_energy_J_per_m2": -0.11, "interface_energy_with_no_reservoir_J_per_m2": 1.16, "values_are": "means over the cells", "cells_without_a_result": 0, "barrier_standard_error_eV": 0.32, "barrier_standard_error_is": "from the difference between a cell's two interfaces", "chemical_potentials_against_the_elements_eV": {"Ga": -2.61, "O": -1.74, "Ta": -0.14, "Co": -0.28}, "cells": [{"contact_face": "(101)", "contact_strains_percent": [-0.1, -1.4], "area_angstrom2": 70.6, "formula": "Co24Ga63O100Ta49", "electron_barrier_eV": 0.09, "hole_barrier_eV": 4.09, "interface_energy_J_per_m2": 0.06, "rough_electron_barriers_at_the_semiconductors_upper_and_lower_faces_from_the_field_in_its_middle_eV": [0.62, -0.43], "depth_of_the_deepest_atom_whose_bonding_differs_from_the_bulks_angstrom": 4.1, "k_mesh": [4, 2, 1], "largest_force_eV_per_angstrom": 0.055, "relaxation_settled": true, "thickest_mixed_layer_angstrom": 0.4, "contact_atoms": 73, "contact_atoms_over_3.6_angstrom_from_the_semiconductors": 44, "structure_from_the_learned_potential": {"lattice_angstrom": [[-6.077, 0.0, 0.0], [-3.038, -11.616, 0.0], [3.002, 3.4, 40.775]], "species": ["Ta", "Ta", "Ta", "Co", "Co", "Co", "Ta", "Ta", "Ta", "Ta", "Ta", "Co", "Ta", "Co", "Co", "Ta", "O", "Ta", "Ta", "O", "O", "O", "O", "O", "Ga", "Ga", "Ga", "O", "Ga", "Ga", "O", "O", "O", "O", "O", "O", "O", "Ga", "Ga", "Ga", "Ga", "Ga", "O", "O", "O", "Ga", "Ga", "O", "Ga", "O", "O", "O", "O", "O", "O", "O", "O", "O", "O", "O", "O", "Ga", "Ga", "Ga", "Ga", "Ga", "Ga", "Ga", "Ga", "O", "O", "O", "O", "O", "O", "O", "O", "Ga", "Ga", "Ga", "Ga", "Ga", "Ga", "Ga", "Ga", "O", "O", "O", "O", "O", "O", "O", "O", "O", "O", "O", "O", "O", "O", "O", "O", "Ga", "Ga", "Ga", "Ga", "Ga", "Ga", "Ga", "Ga", "O", "O", "O", "O", "O", "O", "O", "O", "Ga", "Ga", "Ga", "Ga", "Ga", "Ga", "Ga", "Ga", "O", "O", "O", "O", "O", "O", "O", "O", "O", "O", "O", "O", "O", "O", "O", "O", "Ga", "Ga", "Ga", "Ga", "Ga", "Ga", "Ga", "Ga", "O", "O", "O", "O", "O", "O", "O", "O", "Ga", "Ga", "Ga", "Ga", "Ga", "O", "Ga", "Ga", "O", "Ga", "O", "O", "O", "O", "O", "O", "Ga", "O", "O", "O", "Ta", "O", "Ga", "O", "O", "Ta", "Ta", "Ta", "Co", "Co", "Co", "Ta", "Ta", "Ta", "Ta", "Ta", "Ta", "Co", "Co", "Co", "Ta", "Ta", "Ta", "Ta", "Ta", "Ta", "Co", "Co", "Co", "Ta", "Ta", "Ta", "Ta", "Ta", "Ta", "Co", "Co", "Co", "Ta", "Ta", "Ta", "Ta", "Ta", "Ta", "Co", "Co", "Co", "Ta", "Ta", "Ta", "Ta", "Ta", "Ta", "Co", "Co", "Co", "Ta", "Ta", "Ta"], "cartesian_positions_angstrom": [[-3.811, -10.524, -14.762], [-3.789, -2.758, -14.704], [-6.797, -6.666, -14.643], [-1.73, -4.268, -14.353], [-4.755, -0.343, -14.334], [-4.762, -8.17, -14.253], [-3.797, -5.777, -14.206], [-0.682, -1.913, -14.206], [-6.936, -9.677, -14.136], [-2.7, -0.552, -12.912], [-5.732, -4.176, -12.837], [-1.749, -5.856, -12.539], [-2.999, -7.997, -12.48], [-4.745, -10.02, -12.502], [-4.898, -1.682, -12.324], [-2.825, -3.568, -12.172], [-7.626, -9.385, -12.074], [-5.996, -7.97, -12.014], [-8.793, -11.023, -11.791], [-4.363, -4.508, -11.284], [-7.216, -4.422, -11.237], [-2.063, -1.865, -11.231], [-4.377, -7.236, -11.125], [-7.628, -7.116, -11.028], [-6.343, -1.907, -10.577], [-5.202, -10.385, -10.243], [-3.682, -1.392, -10.228], [-3.384, -11.554, -10.036], [-4.348, -5.799, -9.99], [-7.41, -5.683, -9.859], [-6.155, -11.583, -9.163], [-5.85, -8.896, -9.048], [-2.94, -8.796, -9.031], [-5.854, -5.73, -8.974], [-2.888, -5.576, -8.952], [-6.338, -2.864, -8.947], [-3.311, -2.804, -8.926], [-7.475, -8.779, -8.099], [-4.359, -8.694, -7.925], [-1.778, -2.861, -7.85], [-4.818, -2.912, -7.835], [-6.16, -11.63, -7.168], [-4.72, -1.212, -7.154], [-7.454, -7.12, -7.188], [-1.607, -1.216, -7.072], [-2.908, -5.922, -7.022], [-5.966, -5.926, -7.015], [-4.429, -7.09, -7.038], [-3.117, -11.643, -6.946], [-7.603, -10.281, -6.954], [-4.52, -10.288, -6.944], [-1.534, -4.445, -6.908], [-4.593, -4.459, -6.875], [-3.053, -11.456, -5.04], [-6.105, -11.476, -5.12], [-6.073, -5.671, -5.081], [-3.005, -5.672, -5.087], [-3.038, -8.846, -4.931], [-6.076, -8.846, -4.931], [-6.076, -3.038, -4.931], [-3.038, -3.038, -4.931], [-7.596, -10.055, -4.864], [-4.557, -10.055, -4.864], [-4.557, -4.247, -4.864], [-1.519, -4.247, -4.864], [-6.076, -1.428, -4.054], [-3.038, -1.428, -4.054], [-6.076, -7.236, -4.054], [-3.038, -7.236, -4.054], [-4.557, -1.385, -3.02], [-1.519, -1.385, -3.02], [-4.557, -7.193, -3.02], [-7.596, -7.193, -3.02], [-7.596, -10.19, -2.931], [-4.557, -10.19, -2.931], [-4.557, -4.382, -2.931], [-1.519, -4.382, -2.931], [-6.076, -10.147, -1.897], [-3.038, -10.147, -1.897], [-3.038, -4.339, -1.897], [-6.076, -4.339, -1.897], [-4.557, -1.52, -1.087], [-1.519, -1.52, -1.087], [-4.557, -7.328, -1.087], [-7.596, -7.328, -1.087], [-3.038, -2.729, -1.02], [-6.076, -2.729, -1.02], [-3.038, -8.537, -1.02], [-6.076, -8.537, -1.02], [-3.038, -0.118, -0.913], [-6.076, -0.118, -0.913], [-3.038, -5.926, -0.913], [-6.076, -5.926, -0.913], [-4.557, -1.303, 0.913], [-1.519, -1.303, 0.913], [-4.557, -7.111, 0.913], [-7.596, -7.111, 0.913], [-7.596, -10.308, 1.02], [-4.557, -10.308, 1.02], [-4.557, -4.5, 1.02], [-1.519, -4.5, 1.02], [-6.076, -11.517, 1.087], [-3.038, -11.517, 1.087], [-3.038, -5.709, 1.087], [-6.076, -5.709, 1.087], [-4.557, -2.89, 1.897], [-1.519, -2.89, 1.897], [-4.557, -8.698, 1.897], [-7.596, -8.698, 1.897], [-3.038, -2.847, 2.931], [-6.076, -2.847, 2.931], [-3.038, -8.655, 2.931], [-6.076, -8.655, 2.931], [-3.038, -0.036, 3.02], [-6.076, -0.036, 3.02], [-3.038, -5.844, 3.02], [-6.076, -5.844, 3.02], [-4.557, -11.61, 4.054], [-7.596, -11.61, 4.054], [-1.519, -5.802, 4.054], [-4.557, -5.802, 4.054], [-3.038, -2.982, 4.864], [-6.076, -2.982, 4.864], [-3.038, -8.79, 4.864], [-6.076, -8.79, 4.864], [-1.519, -4.192, 4.931], [-4.557, -4.192, 4.931], [-7.596, -10.0, 4.931], [-4.557, -10.0, 4.931], [-1.521, -1.574, 5.072], [-4.559, -1.571, 5.076], [-7.593, -7.381, 5.056], [-4.556, -7.379, 5.051], [-6.068, -8.565, 6.88], [-3.051, -8.567, 6.873], [-6.075, -2.766, 6.905], [-3.033, -2.775, 6.913], [-3.026, -5.933, 6.977], [-3.045, -0.161, 7.023], [-6.064, -5.963, 7.022], [-6.099, -0.159, 7.045], [-7.6, -7.156, 7.005], [-4.536, -7.155, 7.008], [-4.566, -1.361, 7.058], [-1.534, -1.373, 7.061], [-6.074, -10.15, 7.846], [-3.09, -10.14, 7.86], [-6.049, -4.342, 7.869], [-3.01, -4.349, 7.899], [-7.613, -10.07, 8.856], [-4.546, -4.359, 8.952], [-1.475, -4.345, 8.953], [-4.592, -10.088, 8.959], [-7.62, -7.284, 8.946], [-4.509, -7.292, 8.966], [-4.567, -1.524, 9.02], [-1.537, -1.497, 9.04], [-6.07, -7.174, 9.853], [-6.084, -1.449, 10.025], [-3.018, -7.338, 10.038], [-3.059, -1.468, 10.075], [-7.677, -10.209, 10.731], [-6.177, -11.393, 10.911], [-4.445, -4.445, 10.873], [-1.542, -4.41, 10.882], [-3.039, -11.476, 10.946], [-4.559, -10.264, 10.916], [-2.99, -5.74, 11.0], [-3.004, -3.093, 10.984], [-6.04, -5.703, 11.014], [-3.018, -8.904, 11.021], [-6.159, -8.631, 11.099], [-6.049, -2.999, 11.146], [-6.1, -7.59, 12.66], [-4.742, -10.244, 12.831], [-4.492, -4.25, 12.914], [-1.289, -4.35, 13.006], [-5.931, -2.966, 13.278], [-5.248, -1.076, 13.514], [-2.831, -7.052, 13.522], [-1.748, -1.741, 13.635], [-8.013, -9.514, 13.692], [-3.879, -9.574, 14.277], [-6.904, -5.676, 14.491], [-3.564, -1.571, 14.502], [-4.884, -7.271, 14.615], [-1.788, -3.342, 14.729], [-7.786, -11.043, 14.786], [-3.95, -4.75, 14.809], [-0.676, -0.908, 15.244], [-6.946, -8.716, 15.269], [-5.733, -3.349, 16.351], [-2.808, -7.143, 16.414], [-5.753, -11.098, 16.476], [-4.814, -8.748, 16.621], [-1.796, -4.872, 16.616], [-4.731, -0.99, 16.719], [-2.762, -10.25, 17.048], [-2.689, -2.527, 17.05], [-5.785, -6.372, 17.062], [-6.872, -8.726, 18.311], [-3.82, -4.865, 18.289], [-0.744, -1.005, 18.324], [-4.793, -10.246, 18.647], [-1.772, -6.365, 18.629], [-4.761, -2.52, 18.624], [-3.838, -7.898, 18.973], [-6.838, -4.031, 18.945], [-3.812, -0.168, 19.025], [-5.791, -6.382, 20.229], [-2.726, -2.533, 20.234], [-2.751, -10.255, 20.234], [-7.854, -7.902, 20.568], [-4.798, -4.041, 20.574], [-1.755, -0.172, 20.587], [-2.749, -5.559, 20.908], [-5.775, -1.703, 20.917], [-5.794, -9.432, 20.907], [-3.824, -7.915, 22.161], [-6.844, -4.059, 22.182], [-3.803, -0.186, 22.179], [-7.836, -9.444, 22.498], [-4.796, -5.56, 22.521], [-1.754, -1.715, 22.524], [-6.856, -7.084, 22.833], [-3.804, -3.22, 22.855], [-3.812, -10.96, 22.844], [-2.741, -5.583, 24.111], [-5.764, -1.694, 24.084], [-5.766, -9.439, 24.062], [-4.815, -7.087, 24.444], [-1.786, -3.251, 24.48], [-7.845, -10.98, 24.434], [-5.794, -4.738, 24.804], [-2.754, -0.878, 24.796], [-2.764, -8.635, 24.743]]}, "structure_relaxed_in_r2scan": {"lattice_angstrom": [[-6.077, 0.0, 0.0], [-3.038, -11.616, 0.0], [2.987, 3.274, 40.781]], "species": ["Ta", "Ta", "Ta", "Co", "Co", "Co", "Ta", "Ta", "Ta", "Ta", "Ta", "Co", "Ta", "Co", "Co", "Ta", "O", "Ta", "Ta", "O", "O", "O", "O", "O", "Ga", "Ga", "Ga", "O", "Ga", "Ga", "O", "O", "O", "O", "O", "O", "O", "Ga", "Ga", "Ga", "Ga", "Ga", "O", "O", "O", "Ga", "Ga", "O", "Ga", "O", "O", "O", "O", "O", "O", "O", "O", "O", "O", "O", "O", "Ga", "Ga", "Ga", "Ga", "Ga", "Ga", "Ga", "Ga", "O", "O", "O", "O", "O", "O", "O", "O", "Ga", "Ga", "Ga", "Ga", "Ga", "Ga", "Ga", "Ga", "O", "O", "O", "O", "O", "O", "O", "O", "O", "O", "O", "O", "O", "O", "O", "O", "Ga", "Ga", "Ga", "Ga", "Ga", "Ga", "Ga", "Ga", "O", "O", "O", "O", "O", "O", "O", "O", "Ga", "Ga", "Ga", "Ga", "Ga", "Ga", "Ga", "Ga", "O", "O", "O", "O", "O", "O", "O", "O", "O", "O", "O", "O", "O", "O", "O", "O", "Ga", "Ga", "Ga", "Ga", "Ga", "Ga", "Ga", "Ga", "O", "O", "O", "O", "O", "O", "O", "O", "Ga", "Ga", "Ga", "Ga", "Ga", "O", "Ga", "Ga", "O", "Ga", "O", "O", "O", "O", "O", "O", "Ga", "O", "O", "O", "Ta", "O", "Ga", "O", "O", "Ta", "Ta", "Ta", "Co", "Co", "Co", "Ta", "Ta", "Ta", "Ta", "Ta", "Ta", "Co", "Co", "Co", "Ta", "Ta", "Ta", "Ta", "Ta", "Ta", "Co", "Co", "Co", "Ta", "Ta", "Ta", "Ta", "Ta", "Ta", "Co", "Co", "Co", "Ta", "Ta", "Ta", "Ta", "Ta", "Ta", "Co", "Co", "Co", "Ta", "Ta", "Ta", "Ta", "Ta", "Ta", "Co", "Co", "Co", "Ta", "Ta", "Ta"], "cartesian_positions_angstrom": [[-3.832, -10.509, -14.777], [-3.818, -2.768, -14.686], [-6.792, -6.681, -14.608], [-1.746, -4.272, -14.357], [-4.797, -0.352, -14.348], [-4.748, -8.127, -14.269], [-3.804, -5.774, -14.165], [-0.683, -1.948, -14.156], [-6.956, -9.693, -14.149], [-2.729, -0.552, -12.966], [-5.722, -4.208, -12.804], [-1.748, -5.87, -12.518], [-3.028, -8.001, -12.447], [-4.774, -9.959, -12.528], [-4.881, -1.752, -12.354], [-2.814, -3.612, -12.158], [-7.676, -9.408, -12.038], [-6.023, -7.997, -12.007], [-8.822, -11.074, -11.934], [-4.36, -4.393, -11.149], [-7.207, -4.47, -11.208], [-2.08, -1.939, -11.176], [-4.426, -7.209, -11.12], [-7.658, -7.144, -11.001], [-6.336, -1.912, -10.616], [-5.162, -10.453, -10.291], [-3.691, -1.383, -10.254], [-3.386, -11.556, -10.112], [-4.373, -5.78, -9.975], [-7.431, -5.72, -9.836], [-6.118, -11.606, -9.129], [-5.873, -8.894, -8.994], [-2.952, -8.806, -8.958], [-5.875, -5.75, -8.932], [-2.908, -5.624, -8.914], [-6.324, -2.835, -8.912], [-3.297, -2.79, -8.869], [-7.478, -8.77, -8.064], [-4.393, -8.685, -7.902], [-1.761, -2.854, -7.844], [-4.81, -2.907, -7.833], [-6.152, -11.639, -7.18], [-4.71, -1.219, -7.085], [-7.465, -7.124, -7.103], [-1.597, -1.224, -7.006], [-2.918, -5.929, -7.009], [-5.972, -5.925, -7.003], [-4.443, -7.094, -6.967], [-3.112, -11.65, -6.926], [-7.6, -10.289, -6.909], [-4.521, -10.292, -6.895], [-1.543, -4.446, -6.871], [-4.603, -4.456, -6.844], [-3.05, -11.448, -5.004], [-6.1, -11.464, -5.067], [-6.075, -5.66, -5.042], [-3.009, -5.661, -5.05], [-3.038, -8.846, -4.931], [-6.076, -8.846, -4.931], [-6.076, -3.038, -4.931], [-3.038, -3.038, -4.931], [-7.596, -10.055, -4.864], [-4.557, -10.055, -4.864], [-4.557, -4.247, -4.864], [-1.519, -4.247, -4.864], [-6.076, -1.428, -4.054], [-3.038, -1.428, -4.054], [-6.076, -7.236, -4.054], [-3.038, -7.236, -4.054], [-4.557, -1.385, -3.02], [-1.519, -1.385, -3.02], [-4.557, -7.193, -3.02], [-7.596, -7.193, -3.02], [-7.596, -10.19, -2.931], [-4.557, -10.19, -2.931], [-4.557, -4.382, -2.931], [-1.519, -4.382, -2.931], [-6.076, -10.147, -1.897], [-3.038, -10.147, -1.897], [-3.038, -4.339, -1.897], [-6.076, -4.339, -1.897], [-4.557, -1.52, -1.087], [-1.519, -1.52, -1.087], [-4.557, -7.328, -1.087], [-7.596, -7.328, -1.087], [-3.038, -2.729, -1.02], [-6.076, -2.729, -1.02], [-3.038, -8.537, -1.02], [-6.076, -8.537, -1.02], [-3.038, -0.118, -0.913], [-6.076, -0.118, -0.913], [-3.038, -5.926, -0.913], [-6.076, -5.926, -0.913], [-4.557, -1.303, 0.913], [-1.519, -1.303, 0.913], [-4.557, -7.111, 0.913], [-7.596, -7.111, 0.913], [-7.596, -10.308, 1.02], [-4.557, -10.308, 1.02], [-4.557, -4.5, 1.02], [-1.519, -4.5, 1.02], [-6.076, -11.517, 1.087], [-3.038, -11.517, 1.087], [-3.038, -5.709, 1.087], [-6.076, -5.709, 1.087], [-4.557, -2.89, 1.897], [-1.519, -2.89, 1.897], [-4.557, -8.698, 1.897], [-7.596, -8.698, 1.897], [-3.038, -2.847, 2.931], [-6.076, -2.847, 2.931], [-3.038, -8.655, 2.931], [-6.076, -8.655, 2.931], [-3.038, -0.036, 3.02], [-6.076, -0.036, 3.02], [-3.038, -5.844, 3.02], [-6.076, -5.844, 3.02], [-4.557, -11.61, 4.054], [-7.596, -11.61, 4.054], [-1.519, -5.802, 4.054], [-4.557, -5.802, 4.054], [-3.038, -2.982, 4.864], [-6.076, -2.982, 4.864], [-3.038, -8.79, 4.864], [-6.076, -8.79, 4.864], [-1.519, -4.192, 4.931], [-4.557, -4.192, 4.931], [-7.596, -10.0, 4.931], [-4.557, -10.0, 4.931], [-1.515, -1.581, 5.036], [-4.555, -1.578, 5.04], [-7.593, -7.387, 5.027], [-4.553, -7.386, 5.023], [-6.066, -8.559, 6.846], [-3.048, -8.56, 6.846], [-6.068, -2.759, 6.87], [-3.025, -2.763, 6.877], [-3.026, -5.927, 6.945], [-3.031, -0.154, 6.965], [-6.06, -5.947, 6.964], [-6.083, -0.144, 6.974], [-7.594, -7.146, 7.008], [-4.537, -7.148, 7.015], [-4.556, -1.356, 7.052], [-1.516, -1.366, 7.057], [-6.061, -10.152, 7.828], [-3.075, -10.142, 7.848], [-6.045, -4.341, 7.867], [-3.005, -4.341, 7.893], [-7.597, -10.074, 8.815], [-4.537, -4.32, 8.911], [-1.474, -4.314, 8.914], [-4.579, -10.09, 8.912], [-7.611, -7.276, 8.92], [-4.53, -7.293, 8.944], [-4.556, -1.498, 8.981], [-1.508, -1.47, 9.001], [-6.078, -7.158, 9.882], [-6.063, -1.456, 10.03], [-3.023, -7.307, 10.012], [-3.039, -1.448, 10.038], [-7.648, -10.177, 10.706], [-6.149, -11.37, 10.844], [-4.447, -4.41, 10.878], [-1.53, -4.398, 10.892], [-3.005, -11.455, 10.886], [-4.522, -10.256, 10.902], [-2.995, -5.702, 10.922], [-2.991, -3.069, 10.918], [-6.027, -5.626, 10.907], [-3.019, -8.902, 10.925], [-6.2, -8.636, 11.077], [-6.044, -2.98, 11.132], [-6.181, -7.721, 12.755], [-4.717, -10.204, 12.773], [-4.458, -4.214, 12.89], [-1.289, -4.376, 12.928], [-5.955, -3.024, 13.312], [-5.28, -1.142, 13.471], [-2.908, -7.094, 13.562], [-1.804, -1.763, 13.677], [-8.073, -9.654, 13.688], [-3.942, -9.594, 14.309], [-7.011, -5.706, 14.466], [-3.63, -1.638, 14.51], [-4.983, -7.302, 14.678], [-1.846, -3.366, 14.758], [-7.852, -11.116, 14.821], [-3.998, -4.81, 14.804], [-0.755, -0.937, 15.246], [-7.029, -8.767, 15.226], [-5.755, -3.402, 16.322], [-2.858, -7.192, 16.398], [-5.824, -11.107, 16.475], [-4.85, -8.805, 16.678], [-1.817, -4.904, 16.651], [-4.767, -1.054, 16.743], [-2.789, -10.281, 17.071], [-2.712, -2.558, 17.059], [-5.825, -6.407, 17.002], [-6.913, -8.772, 18.307], [-3.855, -4.928, 18.267], [-0.776, -1.052, 18.341], [-4.847, -10.309, 18.678], [-1.808, -6.433, 18.63], [-4.797, -2.589, 18.648], [-3.884, -7.956, 18.98], [-6.877, -4.104, 18.953], [-3.875, -0.244, 19.043], [-5.81, -6.464, 20.239], [-2.745, -2.618, 20.246], [-2.778, -10.326, 20.255], [-7.885, -7.976, 20.579], [-4.832, -4.124, 20.574], [-1.8, -0.244, 20.601], [-2.768, -5.637, 20.91], [-5.8, -1.783, 20.931], [-5.817, -9.496, 20.923], [-3.858, -8.005, 22.179], [-6.878, -4.156, 22.184], [-3.842, -0.28, 22.198], [-7.869, -9.553, 22.504], [-4.831, -5.662, 22.53], [-1.778, -1.814, 22.533], [-6.911, -7.187, 22.848], [-3.839, -3.328, 22.863], [-3.857, -11.071, 22.862], [-2.766, -5.691, 24.133], [-5.78, -1.824, 24.104], [-5.783, -9.554, 24.09], [-4.848, -7.204, 24.446], [-1.797, -3.365, 24.465], [-7.867, -11.093, 24.449], [-5.817, -4.847, 24.826], [-2.764, -0.994, 24.831], [-2.791, -8.75, 24.779]]}}, {"contact_face": "(101)", "contact_strains_percent": [-0.1, -1.4], "area_angstrom2": 70.6, "formula": "Co24Ga64O100Ta49", "electron_barrier_eV": -0.0, "hole_barrier_eV": 4.19, "interface_energy_J_per_m2": 0.54, "rough_electron_barriers_at_the_semiconductors_upper_and_lower_faces_from_the_field_in_its_middle_eV": [-0.06, 0.06], "k_mesh": [4, 2, 1], "largest_force_eV_per_angstrom": 0.22, "relaxation_settled": true, "thickest_mixed_layer_angstrom": 1.5, "contact_atoms": 73, "contact_atoms_over_3.6_angstrom_from_the_semiconductors": 43, "structure_from_the_learned_potential": {"lattice_angstrom": [[-6.077, 0.0, 0.0], [-3.038, -11.616, 0.0], [-3.088, -4.506, 40.816]], "species": ["Ta", "Ta", "Ta", "Co", "Co", "Co", "Ta", "Ta", "Ta", "Ta", "Ta", "Ta", "Co", "Co", "Co", "Ta", "Ta", "O", "Ta", "O", "O", "O", "O", "O", "Ga", "O", "Ga", "O", "O", "O", "O", "O", "Ga", "Ga", "O", "O", "O", "Ga", "Ga", "Ga", "Ga", "Ga", "Ga", "O", "O", "O", "O", "O", "O", "O", "O", "Ga", "Ga", "Ga", "Ga", "Ga", "Ga", "Ga", "O", "Ga", "O", "O", "O", "O", "O", "O", "O", "O", "O", "O", "O", "O", "O", "O", "O", "Ga", "Ga", "Ga", "Ga", "Ga", "Ga", "Ga", "Ga", "O", "O", "O", "O", "O", "O", "O", "O", "Ga", "Ga", "Ga", "Ga", "Ga", "Ga", "Ga", "Ga", "O", "O", "O", "O", "O", "O", "O", "O", "O", "O", "O", "O", "O", "O", "O", "O", "Ga", "Ga", "Ga", "Ga", "Ga", "Ga", "Ga", "Ga", "O", "O", "O", "O", "O", "O", "O", "O", "Ga", "Ga", "Ga", "Ga", "Ga", "Ga", "Ga", "Ga", "O", "O", "O", "O", "O", "O", "O", "O", "O", "O", "O", "O", "O", "O", "O", "O", "Ga", "Ga", "Ga", "Ga", "Ga", "Ga", "Ga", "Ga", "O", "O", "O", "O", "O", "O", "O", "O", "Ga", "Ga", "Ta", "Ga", "Ga", "Ga", "O", "O", "O", "O", "Ga", "O", "Co", "Ta", "Ta", "Ta", "Co", "Co", "Ta", "Ta", "Ta", "Ta", "Ta", "Ta", "Co", "Co", "Co", "Ta", "Ta", "Ta", "Ta", "Ta", "Ta", "Co", "Co", "Co", "Ta", "Ta", "Ta", "Ta", "Ta", "Ta", "Co", "Co", "Co", "Ta", "Ta", "Ta", "Ta", "Ta", "Ta", "Co", "Co", "Co", "Ta", "Ta", "Ta", "Ta", "Ta", "Ta", "Co", "Co", "Co", "Ta", "Ta", "Ta"], "cartesian_positions_angstrom": [[-3.823, -7.265, -16.786], [-6.935, -3.375, -16.814], [-6.918, -11.125, -16.619], [-2.945, -1.861, -16.39], [-5.926, -5.714, -16.347], [-2.814, -9.621, -16.21], [-0.794, -0.379, -16.17], [-3.997, -4.082, -16.165], [-6.847, -8.105, -16.078], [-2.026, -5.61, -15.155], [-4.732, -9.573, -14.688], [-5.059, -1.731, -14.614], [-2.665, -0.336, -14.589], [-2.831, -7.882, -14.437], [-6.013, -4.302, -14.285], [-4.939, -6.574, -14.257], [-1.922, -2.579, -14.216], [-6.132, -8.148, -14.013], [-7.737, -10.309, -13.741], [-5.859, -10.624, -13.305], [-2.976, -6.059, -13.272], [-5.367, -0.316, -13.193], [-6.245, -2.71, -13.179], [-3.225, -9.181, -13.07], [-4.162, -4.372, -12.962], [-3.024, -2.949, -12.642], [-7.178, -5.66, -12.525], [-7.399, -7.154, -11.189], [-4.558, -7.392, -11.123], [-7.596, -9.877, -11.16], [-4.532, -4.251, -11.06], [-1.35, -4.382, -11.066], [-3.168, -8.786, -11.004], [-6.122, -2.817, -10.848], [-4.668, -9.958, -10.93], [-1.523, -1.591, -10.874], [-4.635, -1.583, -10.862], [-6.078, -8.646, -10.784], [-3.086, -2.664, -10.753], [-7.64, -11.505, -10.101], [-4.504, -5.852, -10.055], [-4.592, -11.559, -10.018], [-7.522, -5.801, -9.825], [-6.142, -11.528, -9.047], [-3.049, -11.456, -9.042], [-3.024, -8.634, -9.026], [-3.029, -5.785, -8.985], [-5.958, -5.807, -8.944], [-6.094, -3.002, -8.926], [-3.041, -3.001, -8.907], [-6.107, -8.647, -8.909], [-4.534, -8.685, -7.906], [-4.579, -2.9, -7.865], [-7.637, -8.686, -7.866], [-1.519, -2.894, -7.846], [-3.064, -0.049, -7.071], [-0.012, -0.044, -7.068], [-3.035, -5.872, -7.003], [-1.534, -1.245, -7.08], [-6.038, -5.897, -6.996], [-4.579, -1.267, -7.054], [-7.589, -7.069, -7.018], [-4.522, -7.111, -6.973], [-4.563, -10.262, -6.937], [-7.615, -10.265, -6.913], [-1.51, -4.482, -6.896], [-4.544, -4.475, -6.88], [-3.049, -11.469, -5.087], [-6.081, -11.469, -5.092], [-6.071, -5.658, -5.058], [-3.03, -5.653, -5.053], [-3.038, -8.846, -4.931], [-6.076, -8.846, -4.931], [-6.076, -3.038, -4.931], [-3.038, -3.038, -4.931], [-7.596, -10.055, -4.864], [-4.557, -10.055, -4.864], [-4.557, -4.247, -4.864], [-1.519, -4.247, -4.864], [-6.076, -1.428, -4.054], [-3.038, -1.428, -4.054], [-6.076, -7.236, -4.054], [-3.038, -7.236, -4.054], [-4.557, -1.385, -3.02], [-1.519, -1.385, -3.02], [-4.557, -7.193, -3.02], [-7.596, -7.193, -3.02], [-7.596, -10.19, -2.931], [-4.557, -10.19, -2.931], [-4.557, -4.382, -2.931], [-1.519, -4.382, -2.931], [-6.076, -10.147, -1.897], [-3.038, -10.147, -1.897], [-3.038, -4.339, -1.897], [-6.076, -4.339, -1.897], [-4.557, -1.52, -1.087], [-1.519, -1.52, -1.087], [-4.557, -7.328, -1.087], [-7.596, -7.328, -1.087], [-3.038, -2.729, -1.02], [-6.076, -2.729, -1.02], [-3.038, -8.537, -1.02], [-6.076, -8.537, -1.02], [-3.038, -0.118, -0.913], [-6.076, -0.118, -0.913], [-3.038, -5.926, -0.913], [-6.076, -5.926, -0.913], [-4.557, -1.303, 0.913], [-1.519, -1.303, 0.913], [-4.557, -7.111, 0.913], [-7.596, -7.111, 0.913], [-7.596, -10.308, 1.02], [-4.557, -10.308, 1.02], [-4.557, -4.5, 1.02], [-1.519, -4.5, 1.02], [-6.076, -11.517, 1.087], [-3.038, -11.517, 1.087], [-3.038, -5.709, 1.087], [-6.076, -5.709, 1.087], [-4.557, -2.89, 1.897], [-1.519, -2.89, 1.897], [-4.557, -8.698, 1.897], [-7.596, -8.698, 1.897], [-3.038, -2.847, 2.931], [-6.076, -2.847, 2.931], [-3.038, -8.655, 2.931], [-6.076, -8.655, 2.931], [-3.038, -0.036, 3.02], [-6.076, -0.036, 3.02], [-3.038, -5.844, 3.02], [-6.076, -5.844, 3.02], [-4.557, -11.61, 4.054], [-7.596, -11.61, 4.054], [-1.519, -5.802, 4.054], [-4.557, -5.802, 4.054], [-3.038, -2.982, 4.864], [-6.076, -2.982, 4.864], [-3.038, -8.79, 4.864], [-6.076, -8.79, 4.864], [-1.519, -4.192, 4.931], [-4.557, -4.192, 4.931], [-7.596, -10.0, 4.931], [-4.557, -10.0, 4.931], [-1.528, -1.573, 5.052], [-4.559, -1.564, 5.081], [-7.586, -7.417, 5.087], [-4.55, -7.41, 5.084], [-6.096, -2.726, 6.842], [-3.008, -2.717, 6.857], [-6.046, -6.078, 6.898], [-2.994, -6.107, 6.96], [-3.057, -8.616, 6.994], [-0.075, -0.133, 6.997], [-6.064, -8.636, 7.023], [-3.045, -0.146, 7.047], [-4.6, -1.291, 7.055], [-1.544, -1.345, 7.036], [-7.552, -7.287, 7.118], [-4.544, -7.268, 7.117], [-2.995, -4.414, 7.509], [-5.994, -4.413, 7.542], [-3.141, -10.185, 7.942], [-6.142, -10.205, 8.016], [-1.461, -4.382, 8.593], [-4.499, -4.36, 8.585], [-4.655, -1.381, 8.981], [-7.704, -10.228, 9.022], [-4.62, -10.337, 9.078], [-7.488, -7.229, 9.126], [-4.504, -7.159, 9.149], [-1.436, -1.599, 9.247], [-4.167, -2.95, 9.814], [-2.926, -6.734, 10.042], [-1.517, -3.247, 10.166], [-4.919, -0.015, 10.297], [-5.988, -6.995, 10.314], [-1.49, -0.019, 10.541], [-2.357, -5.163, 11.059], [-3.269, -0.109, 11.205], [-5.774, -9.251, 11.615], [-3.332, -7.609, 11.643], [-5.288, -3.843, 11.762], [-2.264, -2.468, 11.794], [-3.046, -11.576, 12.41], [-3.959, -9.318, 12.466], [-6.982, -5.58, 12.52], [-3.924, -1.601, 12.614], [-6.166, -7.803, 12.763], [-3.018, -4.05, 12.802], [-6.924, -10.289, 12.964], [-3.984, -6.317, 13.224], [-0.891, -2.264, 13.28], [-5.032, -3.885, 14.497], [-8.013, -7.822, 14.484], [-5.041, -11.592, 14.507], [-2.904, -10.116, 14.574], [-5.982, -6.264, 14.716], [-2.966, -2.407, 14.743], [-5.037, -0.832, 15.06], [-5.001, -8.613, 15.039], [-1.987, -4.741, 15.071], [-0.887, -2.38, 16.352], [-3.936, -6.26, 16.346], [-6.964, -10.13, 16.302], [-2.964, -0.875, 16.68], [-6.001, -4.742, 16.682], [-2.951, -8.623, 16.64], [-3.925, -3.215, 17.041], [-6.955, -7.086, 17.017], [-3.912, -10.958, 16.996], [-1.953, -4.733, 18.274], [-4.99, -8.612, 18.247], [-4.996, -0.85, 18.28], [-5.98, -3.206, 18.626], [-2.939, -7.084, 18.596], [-5.978, -10.956, 18.593], [-4.992, -5.555, 18.95], [-8.03, -9.444, 18.922], [-1.959, -1.689, 18.957], [-3.936, -3.193, 20.243], [-6.967, -7.074, 20.19], [-3.92, -10.952, 20.191], [-5.983, -1.688, 20.58], [-2.938, -5.535, 20.549], [-5.995, -9.417, 20.509], [-6.956, -4.023, 20.89], [-3.929, -7.903, 20.852], [-3.926, -0.166, 20.89], [-4.994, -5.553, 22.106], [-8.055, -9.424, 22.108], [-1.953, -1.666, 22.164], [-2.892, -3.996, 22.524], [-6.003, -7.871, 22.441], [-5.972, -0.156, 22.514], [-1.968, -6.367, 22.794], [-5.0, -10.24, 22.731], [-4.971, -2.51, 22.892]]}, "structure_relaxed_in_r2scan": {"lattice_angstrom": [[-6.077, 0.0, 0.0], [-3.038, -11.616, 0.0], [-3.102, -4.473, 40.75]], "species": ["Ta", "Ta", "Ta", "Co", "Co", "Co", "Ta", "Ta", "Ta", "Ta", "Ta", "Ta", "Co", "Co", "Co", "Ta", "Ta", "O", "Ta", "O", "O", "O", "O", "O", "Ga", "O", "Ga", "O", "O", "O", "O", "O", "Ga", "Ga", "O", "O", "O", "Ga", "Ga", "Ga", "Ga", "Ga", "Ga", "O", "O", "O", "O", "O", "O", "O", "O", "Ga", "Ga", "Ga", "Ga", "Ga", "Ga", "Ga", "O", "Ga", "O", "O", "O", "O", "O", "O", "O", "O", "O", "O", "O", "O", "O", "O", "O", "Ga", "Ga", "Ga", "Ga", "Ga", "Ga", "Ga", "Ga", "O", "O", "O", "O", "O", "O", "O", "O", "Ga", "Ga", "Ga", "Ga", "Ga", "Ga", "Ga", "Ga", "O", "O", "O", "O", "O", "O", "O", "O", "O", "O", "O", "O", "O", "O", "O", "O", "Ga", "Ga", "Ga", "Ga", "Ga", "Ga", "Ga", "Ga", "O", "O", "O", "O", "O", "O", "O", "O", "Ga", "Ga", "Ga", "Ga", "Ga", "Ga", "Ga", "Ga", "O", "O", "O", "O", "O", "O", "O", "O", "O", "O", "O", "O", "O", "O", "O", "O", "Ga", "Ga", "Ga", "Ga", "Ga", "Ga", "Ga", "Ga", "O", "O", "O", "O", "O", "O", "O", "O", "Ga", "Ga", "Ta", "Ga", "Ga", "Ga", "O", "O", "O", "O", "Ga", "O", "Co", "Ta", "Ta", "Ta", "Co", "Co", "Ta", "Ta", "Ta", "Ta", "Ta", "Ta", "Co", "Co", "Co", "Ta", "Ta", "Ta", "Ta", "Ta", "Ta", "Co", "Co", "Co", "Ta", "Ta", "Ta", "Ta", "Ta", "Ta", "Co", "Co", "Co", "Ta", "Ta", "Ta", "Ta", "Ta", "Ta", "Co", "Co", "Co", "Ta", "Ta", "Ta", "Ta", "Ta", "Ta", "Co", "Co", "Co", "Ta", "Ta", "Ta"], "cartesian_positions_angstrom": [[-3.825, -7.221, -16.748], [-6.928, -3.283, -16.752], [-6.903, -11.058, -16.598], [-2.905, -1.791, -16.393], [-5.946, -5.657, -16.355], [-2.806, -9.552, -16.214], [-0.784, -0.284, -16.094], [-3.97, -4.048, -16.096], [-6.874, -8.032, -16.046], [-2.022, -5.568, -15.12], [-4.765, -9.498, -14.682], [-5.07, -1.702, -14.546], [-2.688, -0.301, -14.556], [-2.826, -7.836, -14.392], [-6.063, -4.279, -14.246], [-4.959, -6.522, -14.254], [-1.938, -2.483, -14.188], [-6.152, -8.065, -13.926], [-7.774, -10.28, -13.805], [-5.904, -10.532, -13.306], [-2.997, -6.125, -13.234], [-5.336, -0.282, -13.152], [-6.253, -2.702, -13.088], [-3.177, -9.117, -13.012], [-4.052, -4.291, -13.133], [-2.986, -2.9, -12.571], [-7.164, -5.655, -12.521], [-7.413, -7.176, -11.133], [-4.561, -7.396, -11.042], [-7.591, -9.865, -11.031], [-4.52, -4.216, -11.066], [-1.338, -4.407, -11.036], [-3.153, -8.769, -11.029], [-6.118, -2.82, -10.934], [-4.653, -9.948, -10.868], [-1.526, -1.604, -10.781], [-4.64, -1.572, -10.788], [-6.075, -8.648, -10.746], [-3.108, -2.677, -10.73], [-7.641, -11.497, -10.065], [-4.514, -5.802, -10.077], [-4.588, -11.559, -9.996], [-7.527, -5.814, -9.812], [-6.136, -11.527, -8.994], [-3.053, -11.466, -8.985], [-3.026, -8.635, -8.973], [-3.041, -5.774, -8.964], [-5.958, -5.805, -8.916], [-6.092, -3.0, -8.921], [-3.048, -2.995, -8.87], [-6.101, -8.644, -8.856], [-4.528, -8.673, -7.888], [-4.593, -2.896, -7.869], [-7.637, -8.682, -7.852], [-1.509, -2.888, -7.863], [-3.062, -0.058, -7.061], [-0.013, -0.05, -7.056], [-3.037, -5.868, -7.009], [-1.533, -1.259, -7.023], [-6.038, -5.896, -6.994], [-4.581, -1.277, -7.001], [-7.591, -7.069, -6.969], [-4.524, -7.106, -6.917], [-4.562, -10.259, -6.889], [-7.612, -10.264, -6.871], [-1.511, -4.474, -6.868], [-4.549, -4.471, -6.85], [-3.048, -11.461, -5.048], [-6.081, -11.462, -5.055], [-6.073, -5.649, -5.026], [-3.03, -5.644, -5.024], [-3.038, -8.846, -4.931], [-6.076, -8.846, -4.931], [-6.076, -3.038, -4.931], [-3.038, -3.038, -4.931], [-7.596, -10.055, -4.864], [-4.557, -10.055, -4.864], [-4.557, -4.247, -4.864], [-1.519, -4.247, -4.864], [-6.076, -1.428, -4.054], [-3.038, -1.428, -4.054], [-6.076, -7.236, -4.054], [-3.038, -7.236, -4.054], [-4.557, -1.385, -3.02], [-1.519, -1.385, -3.02], [-4.557, -7.193, -3.02], [-7.596, -7.193, -3.02], [-7.596, -10.19, -2.931], [-4.557, -10.19, -2.931], [-4.557, -4.382, -2.931], [-1.519, -4.382, -2.931], [-6.076, -10.147, -1.897], [-3.038, -10.147, -1.897], [-3.038, -4.339, -1.897], [-6.076, -4.339, -1.897], [-4.557, -1.52, -1.087], [-1.519, -1.52, -1.087], [-4.557, -7.328, -1.087], [-7.596, -7.328, -1.087], [-3.038, -2.729, -1.02], [-6.076, -2.729, -1.02], [-3.038, -8.537, -1.02], [-6.076, -8.537, -1.02], [-3.038, -0.118, -0.913], [-6.076, -0.118, -0.913], [-3.038, -5.926, -0.913], [-6.076, -5.926, -0.913], [-4.557, -1.303, 0.913], [-1.519, -1.303, 0.913], [-4.557, -7.111, 0.913], [-7.596, -7.111, 0.913], [-7.596, -10.308, 1.02], [-4.557, -10.308, 1.02], [-4.557, -4.5, 1.02], [-1.519, -4.5, 1.02], [-6.076, -11.517, 1.087], [-3.038, -11.517, 1.087], [-3.038, -5.709, 1.087], [-6.076, -5.709, 1.087], [-4.557, -2.89, 1.897], [-1.519, -2.89, 1.897], [-4.557, -8.698, 1.897], [-7.596, -8.698, 1.897], [-3.038, -2.847, 2.931], [-6.076, -2.847, 2.931], [-3.038, -8.655, 2.931], [-6.076, -8.655, 2.931], [-3.038, -0.036, 3.02], [-6.076, -0.036, 3.02], [-3.038, -5.844, 3.02], [-6.076, -5.844, 3.02], [-4.557, -11.61, 4.054], [-7.596, -11.61, 4.054], [-1.519, -5.802, 4.054], [-4.557, -5.802, 4.054], [-3.038, -2.982, 4.864], [-6.076, -2.982, 4.864], [-3.038, -8.79, 4.864], [-6.076, -8.79, 4.864], [-1.519, -4.192, 4.931], [-4.557, -4.192, 4.931], [-7.596, -10.0, 4.931], [-4.557, -10.0, 4.931], [-1.524, -1.582, 5.021], [-4.558, -1.57, 5.045], [-7.589, -7.424, 5.039], [-4.556, -7.415, 5.037], [-6.09, -2.736, 6.812], [-3.002, -2.726, 6.822], [-6.057, -6.062, 6.836], [-3.001, -6.078, 6.863], [-3.066, -8.613, 6.932], [-0.069, -0.136, 6.945], [-6.072, -8.63, 6.962], [-3.028, -0.146, 6.992], [-4.588, -1.288, 7.048], [-1.533, -1.364, 7.097], [-7.564, -7.264, 7.092], [-4.549, -7.241, 7.099], [-2.985, -4.417, 7.529], [-6.0, -4.416, 7.554], [-3.142, -10.186, 7.899], [-6.136, -10.206, 7.98], [-1.458, -4.395, 8.585], [-4.495, -4.358, 8.546], [-4.621, -1.366, 8.941], [-7.704, -10.219, 8.956], [-4.614, -10.34, 9.02], [-7.525, -7.217, 9.049], [-4.522, -7.134, 9.078], [-1.413, -1.639, 9.204], [-4.115, -2.938, 9.798], [-2.945, -6.794, 10.023], [-1.457, -3.276, 10.211], [-4.943, 0.0, 10.275], [-6.017, -6.846, 10.259], [-1.481, -0.031, 10.561], [-2.494, -5.232, 11.16], [-3.283, -0.076, 11.139], [-5.809, -9.192, 11.606], [-3.395, -7.705, 11.566], [-5.297, -3.744, 11.698], [-2.302, -2.431, 11.738], [-3.039, -11.59, 12.412], [-3.973, -9.406, 12.446], [-6.922, -5.564, 12.467], [-3.895, -1.533, 12.6], [-6.073, -7.738, 12.762], [-3.003, -3.979, 12.772], [-6.923, -10.236, 12.909], [-3.928, -6.264, 13.04], [-0.888, -2.253, 13.225], [-5.004, -3.889, 14.447], [-8.009, -7.756, 14.387], [-5.054, -11.554, 14.44], [-2.9, -10.063, 14.558], [-5.986, -6.219, 14.705], [-2.982, -2.377, 14.731], [-5.047, -0.777, 14.997], [-4.991, -8.57, 14.999], [-1.962, -4.706, 15.021], [-0.888, -2.315, 16.311], [-3.912, -6.2, 16.286], [-6.952, -10.081, 16.263], [-2.967, -0.828, 16.643], [-5.992, -4.677, 16.647], [-2.95, -8.547, 16.585], [-3.918, -3.179, 17.019], [-6.93, -7.037, 16.98], [-3.92, -10.907, 16.942], [-1.959, -4.671, 18.246], [-4.991, -8.554, 18.211], [-5.016, -0.785, 18.223], [-5.975, -3.138, 18.586], [-2.926, -7.018, 18.553], [-5.986, -10.895, 18.553], [-4.995, -5.491, 18.908], [-8.049, -9.372, 18.877], [-1.974, -1.619, 18.923], [-3.922, -3.112, 20.209], [-6.954, -6.985, 20.148], [-3.924, -10.855, 20.15], [-5.975, -1.595, 20.526], [-2.944, -5.456, 20.514], [-6.012, -9.335, 20.469], [-6.943, -3.933, 20.862], [-3.939, -7.805, 20.814], [-3.93, -0.077, 20.844], [-5.004, -5.432, 22.098], [-8.103, -9.315, 22.076], [-1.968, -1.58, 22.11], [-2.904, -3.912, 22.482], [-6.018, -7.789, 22.4], [-6.015, -0.053, 22.455], [-1.972, -6.29, 22.772], [-5.035, -10.136, 22.715], [-5.001, -2.414, 22.853]]}}, {"contact_face": "(001)", "contact_strains_percent": [-0.1, -4.5], "area_angstrom2": 35.3, "formula": "Co10Ga31O51Ta24", "electron_barrier_eV": 0.38, "hole_barrier_eV": 3.81, "interface_energy_J_per_m2": -0.94, "rough_electron_barriers_at_the_semiconductors_upper_and_lower_faces_from_the_field_in_its_middle_eV": [-0.42, 1.18], "k_mesh": [6, 4, 1], "largest_force_eV_per_angstrom": 0.142, "relaxation_settled": true, "thickest_mixed_layer_angstrom": 0.0, "contact_atoms": 34, "contact_atoms_over_3.6_angstrom_from_the_semiconductors": 22, "structure_from_the_learned_potential": {"lattice_angstrom": [[0.0, 5.808, 0.0], [-6.077, 0.0, 0.0], [0.322, 2.866, 40.147]], "species": ["Ta", "Ta", "Ta", "Ta", "Co", "Co", "Ta", "Ta", "Ta", "Ta", "O", "O", "O", "O", "O", "O", "O", "O", "Ga", "Ga", "Ga", "Ga", "O", "O", "O", "O", "Ga", "Ga", "Ga", "Ga", "O", "O", "O", "O", "O", "O", "O", "O", "Ga", "Ga", "Ga", "Ga", "O", "O", "O", "O", "Ga", "Ga", "Ga", "Ga", "O", "O", "O", "O", "O", "O", "O", "O", "Ga", "Ga", "Ga", "Ga", "O", "O", "O", "O", "Ga", "Ga", "Ga", "Ga", "O", "O", "O", "O", "O", "O", "O", "Ga", "O", "Ga", "Ga", "Ga", "O", "O", "O", "O", "Ga", "Ga", "Ga", "O", "O", "O", "Ta", "Ta", "Ta", "Ta", "Co", "Co", "Ta", "Ta", "Ta", "Ta", "Co", "Co", "Ta", "Ta", "Ta", "Ta", "Co", "Co", "Ta", "Ta", "Ta", "Ta", "Co", "Co"], "cartesian_positions_angstrom": [[-4.378, 0.504, -17.298], [-1.338, 5.299, -17.294], [-0.303, 2.392, -17.273], [-3.343, 3.407, -17.263], [-2.342, 1.46, -15.975], [-5.381, 4.347, -15.972], [-0.299, 0.379, -14.686], [-3.337, 5.429, -14.689], [-1.313, 3.285, -14.649], [-4.353, 2.527, -14.63], [-1.532, 5.184, -13.67], [-4.571, 0.619, -13.667], [-0.1, 2.289, -13.601], [-3.136, 3.517, -13.592], [-1.523, 1.672, -11.005], [-4.562, 4.214, -10.981], [-4.55, 1.699, -10.973], [-1.513, 4.191, -10.949], [-3.036, 2.951, -10.711], [-0.0, 2.933, -10.709], [-4.557, 0.048, -10.083], [-1.519, 0.043, -10.082], [0.001, 0.062, -9.028], [-3.038, 0.054, -9.028], [-3.038, 2.915, -8.817], [0.002, 2.913, -8.816], [-1.518, 2.949, -7.793], [-4.556, 2.947, -7.791], [0.0, 5.765, -7.064], [-3.038, 5.764, -7.063], [-1.518, 4.566, -6.955], [-4.557, 4.565, -6.953], [-1.519, 1.346, -6.867], [-4.556, 1.344, -6.866], [-3.038, 0.159, -5.046], [0.0, 0.16, -5.046], [-3.038, 2.77, -4.931], [0.0, 2.77, -4.931], [-1.519, 1.561, -4.864], [-4.557, 1.561, -4.864], [-3.038, 4.38, -4.054], [0.0, 4.38, -4.054], [-1.519, 4.423, -3.02], [-4.557, 4.423, -3.02], [-1.519, 1.426, -2.931], [-4.557, 1.426, -2.931], [0.0, 1.469, -1.897], [-3.038, 1.469, -1.897], [-1.519, 4.288, -1.087], [-4.557, 4.288, -1.087], [0.0, 3.079, -1.02], [-3.038, 3.079, -1.02], [0.0, 5.69, -0.913], [-3.038, 5.69, -0.913], [-1.519, 4.504, 0.913], [-4.557, 4.504, 0.913], [-1.519, 1.308, 1.02], [-4.557, 1.308, 1.02], [0.0, 0.099, 1.087], [-3.038, 0.099, 1.087], [-1.519, 2.918, 1.897], [-4.557, 2.918, 1.897], [0.0, 2.961, 2.931], [-3.038, 2.961, 2.931], [0.0, 5.772, 3.02], [-3.038, 5.772, 3.02], [-4.557, 0.006, 4.054], [-1.519, 0.006, 4.054], [0.0, 2.826, 4.864], [-3.038, 2.826, 4.864], [-4.557, 1.616, 4.931], [-1.519, 1.616, 4.931], [-4.54, 4.232, 5.088], [-1.541, 4.23, 5.094], [-0.004, 5.574, 6.865], [-3.048, 3.075, 6.917], [-6.074, 3.008, 6.926], [-4.522, 4.456, 7.057], [-3.04, 5.702, 7.134], [-1.546, 4.422, 7.076], [-0.048, 1.336, 7.671], [-3.081, 1.561, 7.932], [-1.481, 1.423, 8.903], [-4.697, 1.536, 8.954], [-4.592, 4.357, 9.014], [-1.391, 4.226, 9.027], [-5.962, 3.286, 9.611], [-1.788, 5.7, 10.134], [-4.354, 5.768, 10.246], [-0.073, 0.154, 10.851], [-5.826, 3.24, 11.459], [-2.749, 2.19, 11.708], [-3.074, 0.323, 12.725], [-6.044, 5.363, 12.767], [-4.081, 3.255, 12.804], [-1.084, 2.432, 12.824], [-1.99, 4.338, 13.979], [-5.06, 1.378, 14.003], [-1.048, 0.489, 15.295], [-4.059, 5.244, 15.307], [-6.036, 3.368, 15.322], [-3.018, 2.365, 15.346], [-2.01, 4.324, 16.552], [-5.064, 1.407, 16.559], [-4.07, 3.38, 17.835], [-6.046, 5.261, 17.818], [-1.029, 2.353, 17.83], [-3.01, 0.467, 17.825], [-5.057, 1.409, 19.088], [-2.016, 4.32, 19.087], [-1.024, 0.47, 20.344], [-3.004, 2.354, 20.338], [-4.06, 5.26, 20.347], [-6.043, 3.371, 20.34], [-2.018, 4.32, 21.617], [-5.054, 1.408, 21.618]]}, "structure_relaxed_in_r2scan": {"lattice_angstrom": [[0.0, 5.808, 0.0], [-6.077, 0.0, 0.0], [0.23, 2.846, 40.103]], "species": ["Ta", "Ta", "Ta", "Ta", "Co", "Co", "Ta", "Ta", "Ta", "Ta", "O", "O", "O", "O", "O", "O", "O", "O", "Ga", "Ga", "Ga", "Ga", "O", "O", "O", "O", "Ga", "Ga", "Ga", "Ga", "O", "O", "O", "O", "O", "O", "O", "O", "Ga", "Ga", "Ga", "Ga", "O", "O", "O", "O", "Ga", "Ga", "Ga", "Ga", "O", "O", "O", "O", "O", "O", "O", "O", "Ga", "Ga", "Ga", "Ga", "O", "O", "O", "O", "Ga", "Ga", "Ga", "Ga", "O", "O", "O", "O", "O", "O", "O", "Ga", "O", "Ga", "Ga", "Ga", "O", "O", "O", "O", "Ga", "Ga", "Ga", "O", "O", "O", "Ta", "Ta", "Ta", "Ta", "Co", "Co", "Ta", "Ta", "Ta", "Ta", "Co", "Co", "Ta", "Ta", "Ta", "Ta", "Co", "Co", "Ta", "Ta", "Ta", "Ta", "Co", "Co"], "cartesian_positions_angstrom": [[-4.34, 0.551, -17.278], [-1.301, 5.27, -17.275], [-0.232, 2.363, -17.25], [-3.272, 3.459, -17.248], [-2.295, 1.454, -15.974], [-5.336, 4.367, -15.973], [-0.157, 0.34, -14.671], [-3.195, 5.478, -14.677], [-1.377, 3.234, -14.648], [-4.414, 2.588, -14.643], [-1.485, 5.196, -13.664], [-4.519, 0.626, -13.666], [-0.057, 2.348, -13.572], [-3.093, 3.468, -13.564], [-1.54, 1.672, -10.969], [-4.579, 4.208, -10.952], [-4.562, 1.694, -10.934], [-1.524, 4.185, -10.912], [-3.051, 2.95, -10.722], [-0.013, 2.924, -10.718], [-4.569, 0.043, -10.073], [-1.53, 0.039, -10.072], [-0.011, 0.059, -9.008], [-3.05, 0.05, -9.008], [-3.047, 2.916, -8.813], [-0.009, 2.912, -8.811], [-1.528, 2.95, -7.799], [-4.565, 2.947, -7.799], [-0.006, 5.762, -7.062], [-3.044, 5.761, -7.061], [-1.525, 4.562, -6.936], [-4.565, 4.561, -6.938], [-1.524, 1.343, -6.858], [-4.561, 1.342, -6.857], [-3.041, 0.166, -5.024], [-0.003, 0.167, -5.024], [-3.038, 2.77, -4.931], [0.0, 2.77, -4.931], [-1.519, 1.561, -4.864], [-4.557, 1.561, -4.864], [-3.038, 4.38, -4.054], [0.0, 4.38, -4.054], [-1.519, 4.423, -3.02], [-4.557, 4.423, -3.02], [-1.519, 1.426, -2.931], [-4.557, 1.426, -2.931], [0.0, 1.469, -1.897], [-3.038, 1.469, -1.897], [-1.519, 4.288, -1.087], [-4.557, 4.288, -1.087], [0.0, 3.079, -1.02], [-3.038, 3.079, -1.02], [0.0, 5.69, -0.913], [-3.038, 5.69, -0.913], [-1.519, 4.504, 0.913], [-4.557, 4.504, 0.913], [-1.519, 1.308, 1.02], [-4.557, 1.308, 1.02], [0.0, 0.099, 1.087], [-3.038, 0.099, 1.087], [-1.519, 2.918, 1.897], [-4.557, 2.918, 1.897], [0.0, 2.961, 2.931], [-3.038, 2.961, 2.931], [0.0, 5.772, 3.02], [-3.038, 5.772, 3.02], [-4.557, 0.006, 4.054], [-1.519, 0.006, 4.054], [0.0, 2.826, 4.864], [-3.038, 2.826, 4.864], [-4.557, 1.616, 4.931], [-1.519, 1.616, 4.931], [-4.539, 4.224, 5.053], [-1.536, 4.224, 5.059], [0.006, 5.591, 6.835], [-3.04, 3.075, 6.884], [-6.078, 3.003, 6.886], [-4.51, 4.47, 7.046], [-3.03, 5.714, 7.052], [-1.535, 4.431, 7.08], [-0.053, 1.336, 7.699], [-3.081, 1.552, 7.914], [-1.501, 1.404, 8.878], [-4.688, 1.567, 8.916], [-4.555, 4.393, 8.973], [-1.357, 4.244, 8.999], [-5.916, 3.339, 9.602], [-1.752, 5.703, 10.206], [-4.307, 5.775, 10.286], [-0.011, 0.157, 10.77], [-5.836, 3.265, 11.443], [-2.788, 2.246, 11.664], [-3.034, 0.344, 12.703], [-6.061, 5.368, 12.701], [-4.102, 3.248, 12.817], [-1.11, 2.444, 12.806], [-2.046, 4.35, 13.962], [-5.09, 1.367, 13.997], [-1.09, 0.502, 15.249], [-4.111, 5.221, 15.266], [-6.045, 3.38, 15.269], [-3.012, 2.352, 15.311], [-2.041, 4.321, 16.534], [-5.101, 1.384, 16.541], [-4.133, 3.372, 17.8], [-6.071, 5.23, 17.783], [-1.078, 2.339, 17.797], [-3.031, 0.484, 17.786], [-5.096, 1.389, 19.059], [-2.061, 4.313, 19.051], [-1.089, 0.473, 20.321], [-3.024, 2.332, 20.321], [-4.12, 5.238, 20.321], [-6.058, 3.382, 20.323], [-2.053, 4.312, 21.569], [-5.094, 1.391, 21.569]]}}], "notes_on_the_results": {"notes": ["in cells 1 and 2 one or more of the contact's atoms have at least four O neighbours, as in their oxide, which the mixed layer's thickness can miss; the barrier is that of this reacted interface", "in cell 3 the two interfaces together hold much more O than the semiconductor's formula gives, as the search could add and remove atoms; a real contact with less O to draw on could have another barrier", "at electron barriers under 0.31 eV the Fermi level is inside r²SCAN's own conduction band, whose electrons may hold the barrier up", "in 1 of its 3 cells the two crystals have mixed, so the interface isn't abrupt: the barrier there is that of the mixed layer found, and not of the contact's own crystal and face, and the interface energy includes the heat of that reaction, as far as this thin cell and short search let it go", "the search could add or remove atoms at the chemical potentials given, as if from a reservoir, and the interface energy includes what that gained; had the two crystals been their only source, with pure elements left over, the same cells would give 1.16 J/m², or less if those elements reacted in turn", "the valence edge is the highest level on the k-mesh, without spin–orbit coupling, so the gap and the hole barrier may be a little over this method's converged values"]}, "run_times": ["structure search with the learned potential PET-MAD, 3 runs (116 to 237 atoms): 643 to 1,554 s each on 16 vCPUs (AMD EPYC, Intel Xeon).", "r²SCAN relaxation, 3 runs (116 to 237 atoms): 146 to 749 s each on 16 vCPUs (AMD EPYC).", "r²SCAN single point (236 atoms): 1,695 s on 16 vCPUs (AMD EPYC).", "r²SCAN single point, 2 runs (116 to 237 atoms): 231 to 758 s each on 16 vCPUs (Intel Xeon)."]}